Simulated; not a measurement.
{"formula": "BaHf2F11", "space_group": "Ibam", "property": "magnetic moments under pressure", "method": {"name": "r²SCAN, from cells of slightly less and more volume with the shape and atoms relaxed, at 0 K", "program": "dft", "known_error": "In our tests of r²SCAN on three strongly magnetic metals, the net moment's fall with pressure was within 12% of the measured one in two of them, but three times too small in YFe₂, and in 29 crystals whose d ln m/d ln V was 1 or more, another meta-GGA found no magnetic order in half, and typically differed by a factor of two in the rest."}, "notes": ["The values leave out spin–orbit coupling.", "The remaining notes are on the crystal's structure and ground state.", "r²SCAN can give a metal moments that are too large, or that the real one lacks, and can choose the wrong order."], "caution": "Some of these results are doubtful; see the notes after them.", "values": {"log_moment_slope_with_log_volume": 0.07, "hydrostatic_bulk_modulus_GPa": 46.0}, "structure": {"cell": {"a": 7.806, "b": 10.411, "c": 12.194}, "sites": [["Ba", "4a", 0, 0, 0.25], ["Hf", "8j", 0.1269, 0.3214, 0], ["F", "4d", 0.5, 0, 0], ["F", "8j", 0.1351, 0.718, 0], ["F", "16k", 0.1002, 0.1945, 0.1234], ["F", "16k", 0.2471, 0.0813, 0.3833]], "relaxed_in": "r²SCAN", "starting_structure": "a calculated one from the Alexandria database"}, "ground_state": {"method": "r²SCAN", "program": "dft", "energy_above_hull_meV_per_atom": 106, "magnetic_order": "ferromagnetic", "kind_of_order_is_decided_in_this_method": false}, "notes_on_the_results": {"notes": ["With 2% less and more volume (steps of 0.02 in ln V), and the shape and atoms relaxed, in the same magnetic order, the pressure changes by +0.94 and −0.90 GPa, which is a bulk modulus of 46.0 GPa. Each 1% of volume changes a by 0.13%, b by 0.21% and c by 0.66%.", "The integral of the spin density's size, which is 0.08 μB per atom, changes by −0.15% when squeezed and by +0.12% when stretched, so d ln m/d ln V is 0.07. The net moment doesn't change.", "Its elastic constants didn't settle whether the structure is mechanically stable, and these results are for it with its symmetry kept.", "The remaining notes are on the crystal's structure and ground state.", "The magnetic order is undecided, since a rougher run with opposed spins, which are slight within the atomic spheres, ended near or below parallel spins and wasn't followed up.", "The ground state's Fermi level lies about 0.1 eV below a gap of about 7.5 eV, with 2 holes between them for every 28 atoms. The crystal's carriers and moments are those of holes in its anions' p bands. A functional without exact exchange spreads such holes too far, and so can a hybrid on the same symmetric structure. A real crystal would probably trap them, on single anions or in bonds between two, and not be a magnetic metal."]}, "run_times": {"this_property": ["r²SCAN relaxation in a fixed cell, 8 runs (28 atoms, 192 k-points, spin-polarised): from 31 s (2 steps) to 3.9 min (6 steps) on 16 vCPUs, summing to 15 min."]}}